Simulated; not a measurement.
{"formula": "CdGeN2", "space_group": "Pna2_1", "property": "point defect", "of": {"defect": "Ge on Cd's site"}, "method": {"name": "r²SCAN supercell at one k-point, searched from several starting structures in PBEsol, relaxed in VASP, given its energies by single points in our DFT code, corrected for its size, and set against HSE06's band edges", "program": "VASP 6.6.1 for the supercells' structures, with our DFT code for their energies, our DFT code for the band edges and the permittivity, and pydefect 0.10.1 for the correction", "known_error": "This sort of defect wasn't checked systematically, but donors' levels deeper than 0.1 eV were 0.4 eV from measured ones on average, and anion vacancies' 0.6 eV; formation energies were 0.5 eV off for Schottky and Frenkel pairs, nearly all in halides, and a like calculation of neutral oxygen vacancies was 0.8 eV off. All those tests but the oxygen vacancies' had VASP's energies for the supercells, and not our DFT code's. The cells weren't relaxed again in our DFT code, which would usually change the energies only slightly."}, "notes": ["Charges from +2 to 0 were calculated, in a supercell of 64 atoms whose images lie 10.4 Å apart. There, at one mean-value k-point, away from Γ, VASP relaxed eleven defect structures with PBEsol, and then, with r²SCAN, the best at each charge that the defect held. A relaxation stops, often at its first step in the second functional, once it is predicted to gain under 4 meV more in the first or 8 meV in the second, and that gain is counted. One that runs out of steps may have up to 50 meV left. The size correction (after Kumagai and Oba) uses a static permittivity of 10.8 to 11.9 by axis.", "Only the nearest neighbours are listed, so longer bonds may be left out.", "The remaining notes are on the crystal's structure and ground state.", "The gap in r²SCAN is typically 20 to 30% too narrow, by our tests."], "caution": "Some of these results are doubtful; see the notes after them.", "structure": {"cell": {"a": 5.613, "b": 6.891, "c": 5.425}, "sites": [["Cd", "4a", 0.0789, 0.1236, 0], ["Ge", "4a", 0.0662, 0.6254, 0.0033], ["N", "4a", 0.0475, 0.5928, 0.3435], ["N", "4a", 0.1143, 0.1576, 0.4151]], "relaxed_in": "r²SCAN", "starting_structure": "a calculated one from the Materials Project"}, "values": {"host_band_gap_eV": 2.27, "stable_charges": [2, 1, 0], "further_charges_may_be_stable": true, "transition_levels": [{"charges": "+2/+1", "above_valence_band_eV": 2.19, "below_conduction_band_eV": 0.07, "kind": "shallow donor"}, {"charges": "+1/0", "above_valence_band_eV": 2.25, "below_conduction_band_eV": 0.02, "kind": "shallow donor"}], "formation_energy_with_fermi_level_at_valence_band_top_eV": {"+2": -2.59, "+1": -0.39, "0": 1.85}, "formation_energy_with_fermi_level_in_mid_gap_eV": -0.32, "growth_for_these_energies": {"chemical_potentials_from_elements_at_0_K_eV": {"Ge": -0.3, "Cd": 0.0}, "in_equilibrium_with": ["elemental Cd", "solid Ge₃N₄ from the Materials Project"]}}, "ground_state": {"method": "r²SCAN", "program": "our DFT code", "energy_above_hull_meV_per_atom": 0, "magnetic_order": "none"}, "notes_on_the_results": {"notes": ["Aligned by the mean electrostatic potential, HSE06's valence-band top lies 0.56 eV below r²SCAN's, and its conduction-band bottom 0.22 eV above r²SCAN's, whose gap is 1.48 eV with the supercell's settings. Unless it is said below, a deep level stays put while those edges move, so its depth changes by that edge's shift.", "The formation energies and levels are from single points in our DFT code with r²SCAN, at the same k-point, on the structures that VASP relaxed: the perfect cell's and the defect's at charges of +2, +1 and 0. The elements' energies are our DFT code's too, as the chemical potentials are. The structures, the spins, the orbitals that decide which states count and the band masses are VASP's. So are r²SCAN's own gap and band edges above.", "The level (+2/+1) is shallow: no deeper state of its electron was found by a search that began in PBEsol, and a hydrogen-like model with a calculated band mass of 0.17 free-electron masses binds it by roughly 0.07 eV. The level (+1/0) is shallow: no deeper state of its electron was found by a search that began in PBEsol, and a hydrogen-like model with a calculated band mass of 0.17 free-electron masses binds it by roughly 0.018 eV.", "At a charge of +2, it has 4 N at 1.93 to 1.98 Å, where Cd had 4 N at 2.25 to 2.27 Å.", "At a charge of 0 it or the atoms near it can rearrange, but the best such structure that was found misses being stable by 0.32 eV where it comes nearest: it has 4 N at 2.13 to 2.40 Å, where Cd had 4 N at 2.25 to 2.27 Å.", "By these energies the crystal can't form from N₂ at 1000 K and 1 bar (−1.03 eV for N), so the growth that needs the least of that gas is taken, whether or not it is the best.", "No run was made at a negative charge, since the search stops where PBEsol shows no level of the defect's own for more electrons, so such a state isn't ruled out.", "With the Fermi level less than 1.29 eV above the valence-band top its energy is below zero, so it would form until it had pushed the Fermi level back."]}, "run_times": {"this_property": ["Our DFT code, r²SCAN single point, 5 runs: from 8 s (16 atoms, 48 k-points) to 68 s (64 atoms, 1 k-point, spin-polarised, charged cell) on 4 vCPUs (Intel Xeon), summing to 3.0 min.", "Our DFT code, HSE06 single point with band energies (16 atoms, 90 k-points, bands at 1 k-point): 1.9 min on 16 vCPUs (AMD EPYC).", "Our DFT code, r²SCAN single point with band energies (16 atoms, 108 k-points, bands at 4 k-points): 14 s on 4 vCPUs (AMD EPYC 9R45).", "Our DFT code, r²SCAN DFPT Γ-point phonons, permittivity and Born charges with their ground state (16 atoms, 120 k-points, further k-points of its own for the field's response): 9 s on one H100 GPU.", "pydefect, finite-size charge corrections, 11 runs: 2 to 3 s each on 4 vCPUs (AMD EPYC), summing to 27 s.", "Its runs, timed or not, include those on the perfect crystal, and any on an element, but not those behind its hull of competing phases."]}}